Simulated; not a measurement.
{"formula": "PdGeSb", "space_group": "P2_1/c", "property": "band gap", "method": {"name": "HSE06, without phonons or spin–orbit coupling, but for the values that name the coupling", "program": "dft", "known_error": "In our tests HSE06 closed several narrow gaps, of up to 0.3 eV, and an optical one of 0.75 eV. A zero can also be false where the real crystal has a lower symmetry."}, "values": {"band_gap_eV": 0.0, "band_gap_with_spin_orbit_eV": 0.0}, "structure": {"cell": {"a": 6.629, "b": 6.495, "c": 6.603, "beta": 120.17}, "sites": [["Pd", "4e", 0.2222, 0.0073, 0.0026], ["Ge", "4e", 0.155, 0.1402, 0.3234], ["Sb", "4e", 0.3376, 0.6257, 0.1862]], "relaxed_in": "r²SCAN", "starting_structure": "a calculated one from the Alexandria database"}, "ground_state": {"method": "r²SCAN", "program": "dft", "energy_above_hull_meV_per_atom": 34, "band_gap_eV": 0.0, "band_gap_with_spin_orbit_eV": 0.0, "magnetic_order": "none"}, "notes_on_the_results": {"notes": ["When HSE06 is made self-consistent with spin–orbit coupling, any gap is still under 0.05 eV."]}, "run_times": {"this_property": ["HSE06 single point with band energies (12 atoms, 64 k-points, bands at 10 k-points): 46 s on 16 vCPUs (Intel Xeon).", "HSE06+SOC single point with band energies (12 atoms, 64 k-points, bands at 2 k-points): 6.7 min on 32 vCPUs (Intel Xeon).", "Together these used 3.8 vCPU-hours."]}}